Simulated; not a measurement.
{"formula": "Sc2ZrMoO8", "space_group": "Cmmm", "property": "relaxed structure and formation energy", "method": {"name": "r²SCAN", "program": "dft", "known_error": "On oxides and halides in our tests, it missed measured formation enthalpies by 0.07 eV per atom and volumes by 1% on average. Its competing phases and elements may have used any of our builds. Put on one zero, their energies agreed within 0.13 meV per atom in nine of ten, but about one magnetic run in fifty ended in another state."}, "notes": ["A learned potential took the relaxation's first steps, and DFT finished it. No distortion of lower symmetry was looked for, except any that an order of spins or orbitals brings, so the crystal may be unstable against one.", "The hull is built from a list of measured and predicted phases of these elements, in the same method. Most of those were relaxed by a learned potential and then loosely by DFT, which in a few left the potential's cell as it was.", "In our tests the cohesive energies of 22 transition metals missed by 0.4 eV per atom on average, and a compound carries its elements' errors in proportion.", "A label such as O1 counts that element's sites, in the structure's order.", "The formation energy is relative to hcp Sc (ferromagnetic in r²SCAN, unlike the real metal; the moments lower that metal by about 40 meV per Sc atom), ω-Zr (lower in r²SCAN than its usual form), bcc Mo and O₂ molecules.", "Our list of phases has no other structure of this formula, so none was compared.", "The gap in r²SCAN is typically 20 to 30% too narrow, by our tests."], "structure": {"cell": {"a": 6.69, "b": 6.839, "c": 6.299}, "sites": [["Sc", "4k", 0, 0, 0.2482], ["Zr", "2b", 0.5, 0, 0], ["Mo", "2c", 0.5, 0, 0.5], ["O", "4g", 0.196, 0, 0], ["O", "4h", 0.2151, 0, 0.5], ["O", "8n", 0, 0.3121, 0.2718]], "relaxed_in": "r²SCAN", "before_relaxation": {"source": "a calculated one from the Alexandria database", "space_group": "Cmmm", "cell": {"a": 6.767, "b": 6.932, "c": 6.366}, "sites": [["Sc", "4k", 0, 0, 0.2476], ["Zr", "2b", 0.5, 0, 0], ["Mo", "2c", 0.5, 0, 0.5], ["O", "4g", 0.195, 0, 0], ["O", "4h", 0.2135, 0, 0.5], ["O", "8n", 0, 0.3115, 0.2705]]}}, "values": {"formation_energy_eV_per_atom": -3.19, "energy_above_hull_meV_per_atom": 76, "cohesive_energy_eV_per_atom": 6.7, "band_gap_eV": 1.93, "gap_is_direct": false, "least_direct_gap_eV": 1.97, "density_g_per_cm3": 4.67, "volume_Å3_per_atom": 12.01, "magnetic_order": "none", "dimensions_of_bonding": 3, "is_polar": false, "nearest_neighbours_Å": {"Mo–O": 1.91, "Zr–O": 2.03, "Sc–O": 2.04}, "neighbours": {"Sc": "6 O (2 at 2.04 and 4 at 2.14 Å) [ScO₆ octahedron, angles 80 to 98°]", "Zr": "6 O (2 at 2.03 and 4 at 2.14 Å) [ZrO₆ octahedron, angles 74 to 106°]", "Mo": "6 O (2 at 1.91 and 4 at 1.93 Å) [MoO₆ octahedron, angles 84 to 96°]", "O1": "1 Zr at 2.03 Å and 2 Sc at 2.04 Å", "O2": "1 Mo at 1.91 Å and 2 Sc at 2.14 Å", "O3": "1 Mo at 1.93 Å, 1 Sc at 2.14 Å and 1 Zr at 2.14 Å"}, "shortest_distances_of_other_pairs_Å": {"Sc–Sc": 3.13, "Zr–Mo": 3.15, "Sc–Zr": 3.69, "Sc–Mo": 3.7}, "lowest_mixture_of_other_formulas": [{"formula": "Sc2Mo3O12", "space_group": "Pbcn", "share_of_atoms": 0.472, "formation_energy_eV_per_atom": -2.667, "structure_is_from": "the Materials Project"}, {"formula": "Sc2O3", "space_group": "Ia-3", "share_of_atoms": 0.278, "formation_energy_eV_per_atom": -3.857, "structure_is_from": "the Materials Project"}, {"formula": "ZrO2", "space_group": "P2_1/c", "share_of_atoms": 0.25, "formation_energy_eV_per_atom": -3.742, "structure_is_from": "the Materials Project"}], "energy_above_that_mixture_meV_per_atom": 76}, "notes_on_the_results": {"notes": ["Through its 6 O, Sc shares edges with 2 Sc, and corners with 4 Zr and 4 Mo. Through its 6 O, Zr shares edges with 2 Mo, and corners with 8 Sc. Through its 6 O, Mo shares edges with 2 Zr, and corners with 8 Sc.", "No moments survive from a start with parallel spins.", "The band gap is indirect, from Γ to the zone-boundary point k = (0, 1, 0). The least direct gap lies at Γ. Here k is in the reciprocal axes of the conventional cell."]}, "run_times": {"relaxation_and_ground_state": ["The learned potential PET-MAD, first guess at the structure, which DFT may not use (12 atoms): 16 s on 4 vCPUs (AMD EPYC).", "r²SCAN single point, 2 runs (12 atoms): 13 s (72 k-points, spin-polarised) and 15 s (256 k-points) on 4 vCPUs (AMD EPYC).", "r²SCAN relaxation (12 atoms, 72 k-points, 6 steps): 13 s on 4 vCPUs (AMD EPYC).", "r²SCAN single point with band energies, 2 runs (12 atoms, 72 k-points): 8 s (bands at 22 k-points) and 12 s (bands at 91 k-points) on 4 vCPUs (AMD EPYC).", "Together these used 5.1 vCPU-minutes."]}}